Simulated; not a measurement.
{"formula": "ZnMn2O4", "space_group": "I4_1/amd", "property": "the electronic and static permittivities, Born charges and optical vibrations at Γ", "method": {"name": "the dielectric response, starting from the crystal as relaxed in r²SCAN", "program": "our DFT code", "run_in": "r²SCAN, with HSE06's ε∞", "as_run": ["Our DFT code calculated the vibrations at Γ and the Born charges in r²SCAN, from the forces and the Berry phases with atoms moved, for the relaxed crystal, in its magnetic order and averaged over that order's domains. Perturbation theory here doesn't take that functional with spin, so the electronic permittivity is HSE06's, on the same structure. In our tests HSE06's electronic permittivity was 5% below the measured one in MnO, and 7 to 25% below PBEsol+U's in four oxides."], "by_quantity": ["birefringence: HSE06, on the structure from r²SCAN, of the electrons alone, at long wavelengths; in size", "electronic permittivity: HSE06, on the structure from r²SCAN", "refractive index: HSE06, on the structure from r²SCAN, of the electrons alone, at long wavelengths"], "in_general": "Perturbation theory gives the electronic permittivity and, except in most magnets, the Born charges. Where it can't take the ground state's functional, another stands in. Harmonic vibrations give the ions' part. Against measurements, r²SCAN's electronic permittivity was typically 5% off (HSE06's 2%), at worst 31% high or 66% low, and the top frequency 3%. Across 120 crystals, r²SCAN's static permittivity was typically 4% off below 20, and 21% above. Our DFT code gives the electrons' response and force constants. A repeat uses VASP. Our own scripts take slopes where runs give only forces or Berry phases, impose symmetry and sum rules, find the modes, and apply Gonze and Lee's formulas."}, "notes": ["Our DFT code calculated the vibrations at Γ and the Born charges in r²SCAN, from the forces and the Berry phases with atoms moved, for the relaxed crystal, in its magnetic order and averaged over that order's domains. Perturbation theory here doesn't take that functional with spin, so the electronic permittivity is HSE06's, on the same structure. In our tests HSE06's electronic permittivity was 5% below the measured one in MnO, and 7 to 25% below PBEsol+U's in four oxides."], "structure": {"origin_choice": 2, "cell": {"a": 5.699, "c": 9.264}, "sites": [["Zn", "4a", 0, 0.75, 0.125], ["Mn", "8d", 0, 0, 0.5], ["O", "16h", 0, 0.0243, 0.2544]], "relaxed_in": "r²SCAN", "starting_structure": "a measured one from the Crystallography Open Database"}, "values": {"electronic_permittivity": "4.51 (in HSE06, on the structure from r²SCAN)", "static_permittivity": 11.2, "refractive_index": "2.124 (in HSE06, on the structure from r²SCAN)", "birefringence": "0.246 (in HSE06, on the structure from r²SCAN)", "lowest_optical_vibration_at_Γ_in_cm⁻¹": "126 (in r²SCAN)", "highest_vibration_at_Γ_without_the_longitudinal_shift_in_cm⁻¹": "675 (in r²SCAN)", "highest_vibration_at_Γ_with_the_longitudinal_shift_in_cm⁻¹": 736}, "notes_on_the_results": {"notes": ["Electronic permittivity ε∞, with the ions held: 4.85 in the plane of a and b and 3.83 along c, with a mean of 4.51. Well below the gap and above the vibrations, the mean gives a refractive index of 2.124, and the birefringence is 0.246, with the lower index for a field along c.", "Born charges in e, as means over directions: Zn +2.38, Mn +3.05 (principal values +2.23, +2.27 and +4.66), O −2.12 (principal values −2.58, −2.15 and −1.63).", "Static permittivity, with the ions free and the cell held: 11.1 in the plane of a and b and 11.4 along c, with a mean of 11.2. Of the 6.66 that the ions add to the mean, 2.56 comes from the vibration at 499 cm⁻¹ (kinetic energy 67% O and 33% Mn), 2.24 from that at 280 cm⁻¹ (73% O and 23% Mn) and 0.60 from that at 247 cm⁻¹ (42% O, 41% Mn and 17% Zn). The lowest vibration that adds 0.1 or more is at 126 cm⁻¹ (70% Mn, 17% O and 13% Zn), and adds 0.11. The polar vibrations' mean frequency, weighted by what each adds and taken over inverse squares, is 298 cm⁻¹.", "Optical vibrations at Γ, without the longitudinal shift, run from 126 to 675 cm⁻¹, and number 39. The lowest one's kinetic energy is 70% Mn, 17% O and 13% Zn, and the highest one's 100% O. With the field that a long polar wave brings, the highest frequency in any direction is 736 cm⁻¹, and that vibration's kinetic energy is 70% O and 28% Mn.", "For comparison, the crystal was relaxed again and calculated wholly in PBEsol, with a U of 3.9 eV on Mn. Its volume there is 0.8% larger. That gives a mean electronic permittivity of 5.69 and a static one of 11.7, with the lowest vibration at 125 cm⁻¹."]}, "run_times": {"this_calculation": ["Our DFT code, r²SCAN finite-difference Γ-point phonons with their ground state (14 atoms, 144 k-points, spin-polarised): 5.8 min on 16 vCPUs (AMD EPYC).", "Our DFT code, r²SCAN single point with Berry-phase polarisation, 12 runs (14 atoms, 7×7×7 k-mesh, spin-polarised): 76 s to 3.5 min each on 16 vCPUs, summing to 21 min.", "Our DFT code, HSE06 single point (14 atoms, 4×4×4 k-mesh, spin-polarised): 28 s on 16 vCPUs (AMD EPYC).", "Our DFT code, HSE06 DFPT permittivity and Born charges with their ground state (14 atoms, 4×4×4 k-mesh, spin-polarised): 5.4 min on 32 vCPUs (AMD EPYC).", "Our DFT code, PBEsol+U single point, 4 runs (14 atoms, spin-polarised): from 8 s (32 k-points, light settings) to 14 s (4×4×4 k-mesh) on 4 vCPUs (Intel Xeon), summing to 42 s.", "Our DFT code, PBEsol+U single point (14 atoms, 245 k-points, spin-polarised): 13 s on 16 vCPUs (Intel Xeon).", "Our DFT code, PBEsol+U search for the lowest filling of the orbitals, 2 runs (14 atoms, 16 k-points, spin-polarised, light settings): 6 to 8 s each on 4 vCPUs (Intel Xeon).", "Our DFT code, PBEsol+U relaxation (14 atoms, 4×4×4 k-mesh, spin-polarised, 6 steps): 7 s on 16 vCPUs (AMD EPYC).", "Our DFT code, PBEsol+U single point with band energies, 3 runs (14 atoms, 245 k-points, spin-polarised): from 8 s (bands at 68 k-points) to 9 s (bands at 60 k-points) on 16 vCPUs (AMD EPYC), summing to 26 s.", "Our DFT code, PBEsol+U DFPT Γ-point phonons, permittivity and Born charges with their ground state (14 atoms, 144 k-points, 288-point k-mesh for the field's response in a reduced basis, spin-polarised): 8.0 min on 16 vCPUs (AMD EPYC).", "Together these used 13 vCPU-hours."]}}